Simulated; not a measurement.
{"formula": "AuSb2Xe2F12", "space_group": "P-1", "property": "altermagnetism and spin splitting", "method": {"name": "r²SCAN+rVV10", "program": "dft", "known_error": "Its classing of a given order agreed with a second analysis for all 137 antiferromagnets in our tests, so it is as sure as the calculated order and structure."}, "notes": ["The values leave out spin–orbit coupling.", "The remaining notes are on the crystal's structure and ground state.", "Without a U, the gap in r²SCAN+rVV10 of a compound with moments on an open d shell can be several times too narrow.", "r²SCAN+rVV10 can choose the wrong magnetic order, or give one to a crystal that really has none."], "caution": "The crystal's structure or ground state is in some doubt; see the notes after the results.", "structure": {"cell": {"a": 5.111, "b": 7.622, "c": 7.81, "alpha": 93.03, "beta": 89.8, "gamma": 100.1}, "sites": [["Au", "1a", 0, 0, 0], ["Sb", "2i", 0.4495, 0.6965, 0.7503], ["Xe", "2i", 0.0561, 0.7994, 0.2724], ["F", "2i", 0.1405, 0.6531, 0.8851], ["F", "2i", 0.2215, 0.2347, 0.3573], ["F", "2i", 0.277, 0.5844, 0.5517], ["F", "2i", 0.3776, 0.1726, 0.0385], ["F", "2i", 0.3584, 0.9189, 0.7014], ["F", "2i", 0.4493, 0.5132, 0.1804]], "relaxed_in": "r²SCAN+rVV10", "starting_structure": "a calculated one from the Materials Project"}, "values": {"is_altermagnet": false, "largest_spin_moment_within_a_sphere_μB": 0.49}, "ground_state": {"method": "r²SCAN+rVV10", "program": "dft", "energy_above_hull_meV_per_atom": 0, "magnetic_order": "antiferromagnetic"}, "notes_on_the_results": {"notes": ["In the calculated order, spins are opposed in all of the Au–Au pairs at 5.11 Å. The real crystal's pattern can be another.", "It isn't an altermagnet, since a translation takes one spin's atoms to the other's, which makes the two spins' bands the same at every k-point. None of the orders that were searched is one.", "The remaining notes are on the crystal's structure and ground state.", "The crystal's relaxation moved far from the starting structure."]}}